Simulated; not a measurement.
{"formula": "BiVO4", "space_group": "I4_1/amd", "property": "relaxed structure and ground state", "method": {"name": "HSEsol", "program": "dft", "in_general": "The crystal is relaxed with density functional theory in a plane-wave PAW code, using HSEsol, a hybrid of PBEsol with a quarter of exact exchange at short range, with spin. DFT starts from a learned potential's guess (PET-MAD or PET-OMat) where that lies near the starting structure, and from the starting structure too where the guess goes far. A few collinear magnetic orders are tried wherever a moment survives, and the relaxation keeps the starting symmetry unless such an order lowers it. All this is at 0 K, for perfectly ordered crystals, without zero-point energy, spin–orbit coupling, a Hubbard U or long-range dispersion forces. Here r²SCAN relaxes each crystal first and searches its magnetic orders. HSEsol then relaxes it again on a coarser k-mesh, and its energy is corrected to the usual mesh by the change that r²SCAN shows between the two. In HSE06, where we tested it, that leaves an error of about 2 meV per atom in an insulator, and up to 20 in a metal. Where both functionals give a crystal no moments and a gap of over 0.15 eV, and r²SCAN shows that the coarser mesh displaces its structure, that is corrected in the same way.", "caveats": ["Spin–orbit coupling, which is left out, may narrow this gap. In our tests on 266 insulators with bismuth, pooled over methods from PBE and r²SCAN to hybrids and G₀W₀, it took 0.45 eV off the gap in the median, and up to 1.7.", "HSEsol keeps HSE06's screening length, which HSE06's authors chose partly by its agreement with 13 solids' measured band gaps, and this crystal may have been among them."]}, "structure": {"origin_choice": 2, "cell": {"a": 7.245, "c": 6.368}, "sites": [["Bi", "4a", 0, 0.75, 0.125], ["V", "4b", 0, 0.25, 0.375], ["O", "16h", 0, 0.0697, 0.2059]], "relaxed_in": "HSEsol", "starting_structure": "a measured one from the Crystallography Open Database", "before_relaxation": {"space_group": "I4_1/amd", "origin_choice": 2, "cell": {"a": 7.303, "c": 6.584}, "sites": [["Bi", "4a", 0, 0.75, 0.125], ["V", "4b", 0, 0.25, 0.375], ["O", "16h", 0, 0.072, 0.208]]}}, "values": {"volume_Å3_per_atom": 13.93, "density_g_per_cm3": 6.44, "formation_energy_eV_per_atom": -2.017, "band_gap_eV": 3.72, "least_direct_gap_eV": 3.72, "magnetic_order": "none"}, "measured": ["Measured at an unlisted temperature: a = 7.303 Å and c = 6.584 Å (Neues Jahrbuch für Mineralogie, Monatshefte, page 151, 1981; COD 9011741). The relaxed volume is 4.8% smaller. In the measured cell, the relaxed fractional coordinates put every atom within 0.03 Å of its measured place."], "notes_on_the_results": {"notes": ["Relaxed BiVO₄: space group I4_1/amd, 12 atoms in the primitive cell, 13.93 Å³ per atom, 6.44 g/cm³", "Neighbours: Bi has 8 O (4 at 2.37 and 4 at 2.48 Å) [distorted BiO₈ triangular dodecahedron]. V has 4 O at 1.69 Å [VO₄ tetrahedron, angles 101 to 114°]. O has 1 V at 1.69 Å and 2 Bi at 2.37 and 2.48 Å. The shortest Bi–V distance is 3.18 Å, Bi–Bi 3.96 Å and V–V 3.96 Å.", "Formation energy: −2.017 eV per atom, from rhombohedral Bi (space group R-3m), bcc V (space group Im-3m, ferromagnetic in the lowest state that our search found in HSEsol, unlike the real metal) and O₂ molecules.", "Magnetism: no moments.", "r²SCAN had relaxed the crystal to 14.32 Å³ per atom.", "Band gap (HSEsol): 3.72 eV, direct, at a point near k = (0, 0, 0.67). The conduction bands are as low at a point near k = (0.1, 0.1, 0.63), to within 0.01 eV. Spin–orbit coupling, which is left out, may narrow this gap. In our tests on 266 insulators with bismuth, pooled over methods from PBE and r²SCAN to hybrids and G₀W₀, it took 0.45 eV off the gap in the median, and up to 1.7. On this structure r²SCAN's gap is 2.88 eV, and direct. Here k is in the reciprocal axes of the conventional cell."]}, "run_times": {"this_calculation": ["r²SCAN single point, 4 runs (12 atoms): from 4 s (4×4×4 k-mesh, spin-polarised) to 7 s (6×6×6 k-mesh) on 4 vCPUs, summing to 22 s.", "r²SCAN relaxation (12 atoms, 4×4×4 k-mesh, 7 steps): 8 s on 4 vCPUs (AMD EPYC).", "HSEsol relaxation (12 atoms, 3×3×3 k-mesh, 6 steps): 2.5 min on 16 vCPUs (AMD EPYC).", "r²SCAN single point with band energies, 3 runs (12 atoms, 4×4×4 k-mesh): from 7 s (bands at 32 k-points) to 14 s (bands at 61 k-points) on 4 vCPUs, summing to 28 s.", "HSEsol single point with band energies (12 atoms, 4×4×4 k-mesh, bands at 2 k-points): 41 s on 16 vCPUs (Intel Xeon).", "Together these used 56 vCPU-minutes."]}}